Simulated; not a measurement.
{"formula": "SrCrO4", "space_group": "P2_1/c", "property": "each d shell's own U and V, and the gap and moments with them", "method": {"name": "linear response for U and V, starting from the crystal as relaxed in r²SCAN", "program": "dft", "settings": {"element": "Cr"}, "run_in": "PBEsol+U+V", "as_run": ["The DFT code calculated U and V by linear response in PBEsol, without spin and with no atom moved, and repeated that until they were self-consistent."], "by_quantity": ["band gap: PBEsol with its own U and V"], "in_general": "U, the repulsion within a d shell, and V, that with the ligands' p shells, come from their occupations' response to shifted levels, self-consistently in PBEsol, on the ground state's structure and magnetic order. A U belongs to its functional and orbitals, here the 2+ ions'. Gaps missed measured ones by 0.7 eV on average. A 3d oxide's valence top can be falsely O p, as in LiCoO₂. The DFT code calculates the states, their responses and each U and V. Our own scripts take means, gaps and orbitals' shares from its outputs, and the middle of any V that it gives only as a range.", "caveats": ["U and V are calculated, but the orbitals on which they act were chosen here partly for giving gaps nearer to some measured ones, perhaps including this crystal's."]}, "notes": ["The DFT code calculated U and V by linear response in PBEsol, without spin and with no atom moved, and repeated that until they were self-consistent."], "structure": {"cell": {"a": 6.734, "b": 7.392, "c": 8.595, "beta": 126.57}, "sites": [["Sr", "4e", 0.1709, 0.1578, 0.2731], ["Cr", "4e", 0.3119, 0.6652, 0.1971], ["O", "4e", 0.1199, 0.6618, 0.6197], ["O", "4e", 0.2003, 0.5046, 0.2568], ["O", "4e", 0.33, 0.6019, 0.0238], ["O", "4e", 0.4071, 0.2202, 0.1217]], "relaxed_in": "r²SCAN", "starting_structure": "a measured one from the Crystallography Open Database"}, "values": {"mean_U_by_linear_response_in_eV": 6.47, "mean_V_to_the_ligands_by_linear_response_in_eV": 1.72, "band_gap_by_PBEsol+U+V_in_eV": 3.88, "largest_moment_of_an_atom_by_PBEsol+U+V_in_μB": 0, "d_share_of_the_valence-band_top_by_PBEsol+U+V_in_%": 0}, "notes_on_the_results": {"notes": ["U: Cr 6.47 eV. V: Cr–O 1.68 eV at 1.63 Å and 1.78 eV at 1.65 Å, with 1.73 eV at lengths between.", "Raising the d levels of one Cr atom drives electrons out of its shell at 0.514 per eV with the potential held, and at 0.116 once the other electrons have responded. U is roughly the difference of those two rates' reciprocals.", "Occupations of the natural d orbitals, out of 1: Cr, 4.15 electrons, 0.44 × 3, 0.38 × 2 of each spin.", "Band gap: U and V give 3.88 eV, the same U alone gives 2.99 eV, and plain PBEsol gives 2.82 eV.", "Within 0.3 eV of the k-mesh's band edges, the valence band is 98% O p, and the conduction band 61% Cr d and 33% O p. Here d is counted on the 2+ ions' orbitals."]}, "run_times": {"this_calculation": ["PBEsol+U+V self-consistent Hubbard parameters by DFPT with ground states and bands (24 atoms, 4 k-points, 6-point q-mesh): 4.7 min on 16 vCPUs (AMD EPYC)."]}}